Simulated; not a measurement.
{"formula": "LiNbO3", "space_group": "C2/c", "property": "dielectric response", "method": {"name": "r²SCAN perturbation theory, at 0 K", "program": "dft", "known_error": "In our tests against measurements, in r²SCAN, electronic permittivities under 5, in transition metals' compounds, were typically 10% off (4 crystals), and static ones from 20 to 40 were 16% off (20, mostly measured at room temperature)."}, "notes": ["The indices and the reflectance, at normal incidence, hold well below the gap and above the vibrations, and the polarisability is by Clausius and Mossotti's relation. A single permittivity is a mean over directions, and the single index and the reflectance follow from the mean electronic permittivity. The principal indices are listed lowest first, and the birefringence is their spread.", "Tensors have x along a and y in the plane of a and b, and a Born tensor is that of the atom at its site's listed position, with a row for each direction of the field. An element's sites are numbered in the structure's order.", "The listed frequencies are harmonic, at Γ and transverse, with each degenerate set given once. Stability away from Γ wasn't calculated.", "The remaining notes are on the crystal's structure and ground state.", "In a wide-gap oxide of Ti, V, Nb, Ta, Mo or W, the gap in r²SCAN is typically 0 to 15% below the measured edge of absorption, by our tests."], "caution": "Some of these results are doubtful; see the notes after them.", "structure": {"cell": {"a": 5.592, "b": 8.769, "c": 9.816, "beta": 93.44}, "sites": [["Li", "4e", 0, 0.1309, 0.25], ["Li", "4e", 0, 0.7483, 0.25], ["Nb", "8f", 0.2508, 0.4268, 0.0136], ["O", "8f", 0.0616, 0.0455, 0.6172], ["O", "8f", 0.079, 0.4212, 0.6007], ["O", "8f", 0.194, 0.2493, 0.1245]], "relaxed_in": "r²SCAN", "starting_structure": "a calculated one from the Materials Project"}, "values": {"static_permittivity": 20.2, "electronic_permittivity": 3.99, "ionic_permittivity": 16.2, "refractive_index": 2.0, "principal_refractive_indices": [1.736, 2.089, 2.141], "birefringence": 0.405, "reflectance_below_the_gap": 0.111, "electronic_polarisability_Å3_per_formula_unit": 7.15, "static_permittivity_tensor": [[28.4, 0, 2.38], [0, 22.7, 0], [2.38, 0, 9.56]], "electronic_permittivity_tensor": [[4.58, 0, -0.06], [0, 4.36, 0], [-0.06, 0, 3.02]], "born_charges_e": [{"site": "Li1", "mean": 1.22, "tensor": [[1.04, 0, -0.07], [0, 1.04, 0], [-0.21, 0, 1.56]]}, {"site": "Li2", "mean": 1.26, "tensor": [[0.86, 0, -0.03], [0, 1.32, 0], [0.2, 0, 1.61]]}, {"site": "Nb", "mean": 5.63, "tensor": [[7.21, 0.09, -0.02], [-0.1, 6.56, -0.1], [-0.11, -0.07, 3.13]]}, {"site": "O1", "mean": -2.32, "tensor": [[-3.49, 1.16, -0.03], [1.19, -1.74, -0.31], [0.01, -0.32, -1.72]]}, {"site": "O2", "mean": -2.27, "tensor": [[-3.41, -1.27, -0.12], [-1.34, -2.09, 0.52], [-0.09, 0.48, -1.31]]}, {"site": "O3", "mean": -2.29, "tensor": [[-1.26, -0.27, 0.21], [-0.1, -3.92, 0.28], [0.2, 0.19, -1.69]]}], "infrared_active_frequencies_cm-1": [53, 59, 124, 127, 188, 197, 233, 237, 263, 290, 307, 310, 335, 371, 396, 408, 418, 427, 443, 490, 511, 561, 591, 605, 671, 785, 800], "permittivity_that_each_adds": [0.31, 0.05, 1.61, 0.01, 1.5, 1.57, 0.92, 0.03, 2.1, 1.58, 0.23, 1.95, 0.78, 0.28, 0.74, 0.22, 0.16, 0.36, 0.55, 0.41, 0.01, 0.11, 0.49, 0.24, 0.0, 0.03, 0.0], "other_optical_frequencies_cm-1": [73, 80, 123, 159, 173, 188, 192, 235, 247, 267, 278, 285, 306, 329, 351, 369, 420, 465, 466, 475, 482, 517, 520, 538, 627, 640, 675, 683, 724, 727], "highest_polar_longitudinal_frequency_cm-1": 826}, "measured": ["Measured on LiNbO3 (R3c): electronic permittivity 4.5 (single crystal, at 1060 nm, square of refractive index at 1.06 um).", "Measured on LiNbO3 (R-3): highest zone-centre phonon 738 cm⁻¹ (powder, Raman scattering).", "Measured on LiNbO3 (R3c): refractive index 2.2 (at 1060 nm, 298 K).", "Measured on LiNbO3 (R3c): refractive index 2.15 (at 1300 nm).", "Measured on LiNbO3 (R3c): refractive index 2.2 (average index).", "Measured on LiNbO3 (R3c): size of the birefringence 0.0919 (single crystal, at 600 nm).", "Measured on LiNbO3 (R3c): size of the birefringence 0.09 (single crystal, at 589 nm).", "Measured on LiNbO3 (R3c): static permittivity 28 (single crystal, along polar axis)."], "ground_state": {"method": "r²SCAN", "program": "dft", "energy_above_hull_meV_per_atom": 54, "magnetic_order": "none"}, "notes_on_the_results": {"notes": ["The k-mesh may be coarse for the vibrations. It wasn't refined further, since a small error in their forces would change the static permittivity by under 4%.", "Of the 16.2 that the ions add to the mean permittivity, 2.10 comes from the vibration at 263 cm⁻¹ (kinetic energy 71% O, 16% Nb and 12% Li), 1.95 from that at 310 cm⁻¹ (48% O, 35% Li and 16% Nb) and 1.61 from that at 124 cm⁻¹ (88% Li). The lowest vibration that adds 0.1 or more is at 53 cm⁻¹ (64% Nb and 31% O), and adds 0.31. The polar vibrations' mean frequency, weighted by what each adds and taken over inverse squares, is 196 cm⁻¹.", "The lowest optical vibration's kinetic energy is 64% Nb and 31% O, and the highest one's 94% O.", "The structure's symmetry forbids piezoelectricity.", "The remaining notes are on the crystal's structure and ground state.", "The crystal lies 54 meV per atom above another structure of this formula, a measured one (COD 2101175) in space group R3c."]}, "run_times": {"this_property": ["r²SCAN DFPT Γ-point phonons, permittivity and Born charges with their ground state (20 atoms, 42 k-points, further k-points of its own for the field's response): 40 s on 16 vCPUs (Intel Xeon)."]}}